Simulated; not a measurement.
{"formula": "Y2AsS", "space_group": "R-3m", "property": "optical response and colour of a metal", "method": {"name": "r²SCAN", "program": "dft", "known_error": "In our tests on 21 metals, its reflectance near 633 nm missed the measured one by 4 percentage points in the median, but by 19 to 28 in copper, TiN and AuAl₂, and in an earlier test by 38 in VN."}, "notes": ["The spectrum is that of independent particles, without local fields or spin–orbit coupling. The free electrons' damping isn't calculated, but taken as 0.1 eV. The transitions between bands are smeared by 0.1 eV, and their lifetimes, which would smooth peaks and dips, are left out.", "A reflectance is a flat surface's at normal incidence, and the colour is that of its mirror reflection in daylight. They and ε are means over polarisations. The film is free-standing and has that mean ε, and the sunlight is AM1.5G. The sphere is far smaller than the wavelength, and a value for a range is a mean over photon energy. The dip is the lowest clear local minimum from 390 to 750 nm, and its place is only rough.", "The lowest plasmon is taken as the first energy at which ε₁ rises through zero with an ε₂ under 2, or under 5 if that zero is sharp. The strongest peak of energy loss can lie far higher."], "structure": {"cell": {"a": 4.027, "c": 19.596}, "sites": [["Y", "6c", 0, 0, 0.2499], ["As", "3a", 0, 0, 0], ["S", "3b", 0, 0, 0.5]], "relaxed_in": "r²SCAN", "starting_structure": "a calculated one from the Materials Project"}, "values": {"unscreened_plasma_energy_of_free_electrons_eV": 5.0, "least_unscreened_plasma_energy_over_polarisations_eV": 4.87, "polarisation_of_plasmon_and_onset": "none, as they are those of the mean ε", "lowest_plasmon_eV": 1.75, "interband_onset_eV": null, "width_of_clear_window_above_plasmon_eV": 0.26, "reflectance_percent": {"450 nm": 25, "550 nm": 17, "633 nm": 8, "650 nm": 5}, "permittivity_at_633_nm": {"ε1": 2.9, "ε2": 1.0}, "dip_in_reflectance": {"wavelength_nm": 670, "reflectance_percent": 3}, "interband_ε2": {"0.5 eV": 5.5, "0.75 eV": 1.4, "1 eV": 0.58, "1.25 eV": 0.33, "1.5 eV": 0.26, "2 eV": 0.99, "3 eV": 5.5, "5 eV": 7.4}, "colour_CIELAB": {"L*": 47, "a*": -6, "b*": -16, "C*": 17}, "sunlight_absorbed_by_an_opaque_piece_percent": 49, "daylight_through_a_10_nm_film_percent": 76, "width_of_hyperbolic_range_eV": 0.0, "absorption_of_a_small_sphere_in_water_um2_per_um3": {"400 to 700 nm": 8.8, "700 to 1350 nm": 30}, "mean_interband_ε2_from_800_to_2500_nm": 1.1}, "ground_state": {"method": "r²SCAN", "program": "dft", "energy_above_hull_meV_per_atom": 2, "magnetic_order": "none"}, "notes_on_the_results": {"notes": ["The free electrons' plasma energy is 5.00 eV (4.9 across c and 5.2 along c). With the transitions between bands, the lowest plasmon lies at 1.75 eV, where the mean ε₁ rises through zero and ε₂, with the free electrons' part, is 0.76. By axis, the lowest plasmons are: 1.73 eV across c and 1.77 eV along c.", "Up to 8 eV, the mean ε₂ of the transitions between bands has a local peak of 7.9 at 5.7 eV. It is already over 1 at 0.3 eV, the lowest energy that is looked at, so no onset is given. But it falls under 1 higher up. Counting only energies below 5 eV, it stays there longest from 0.84 eV, and that stretch ends at 2.00 eV. It stays under 1 from the plasmon up to 2.00 eV, which is a clear window of 0.26 eV.", "At 633 nm, depending on the polarisation, it reflects 10% across c and 5% along c, a contrast of 5 points.", "Between 0.5 and 5 eV, a small sphere of it in water absorbs with its most prominent peak at 1.52 eV, where its cross-section for each volume is 164 μm² per μm³ and ε is −3.6 + 0.91i for the polarisation that absorbs most. The sphere's plasmon needs ε₁ near −3.5 and a small ε₂.", "From 6.70 eV to 7.45 eV, ε₁ is negative for one polarisation and positive for another. But to count as hyperbolic it has to be larger in size than ε₂ in both, and no such range is 0.05 eV wide. Within that stretch it comes nearest at 7.27 eV, where ε is −1.1 + 7.3i across c and 1.1 + 7.6i along c."]}, "run_times": {"this_property": ["r²SCAN single point with independent-particle optics (4 atoms, 864 k-points, 37 empty bands, k·p interpolation between the k-points): 25 min on 4 vCPUs (AMD EPYC)."]}}